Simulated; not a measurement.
{"formula": "SbSI", "space_group": "Pnma", "property": "the band gap in LAK, TASK, mTASK or HLE17, semilocal stand-ins for a hybrid", "method": {"name": "a meta-GGA made for gaps, starting from the crystal as relaxed in r²SCAN+rVV10", "program": "VASP 6.6.1", "settings": {"functional": "TASK"}, "run_in": "TASK", "in_general": "Each meta-GGA is self-consistent on the ground state's structure and magnetic order, without spin–orbit coupling. In our tests against measured gaps, mean errors for s–p semiconductors and wide-gap insulators were: TASK +0.1 and −0.5 eV, mTASK +0.4 and +0.5, LAK −0.2 and −2.4, HLE17 −0.3 and −1.7, and r²SCAN −0.6 and −2.5. All were low for oxides with empty d shells, and TASK averaged −0.7 in oxides and fluorides. VASP gives the levels, and our own scripts find the band edges. Any check in GPAW calls Libxc through a wrapper of our own for LAK and HLE17, and makes some of its PAW files afresh."}, "structure": {"cell": {"a": 8.633, "b": 4.087, "c": 10.227}, "sites": [["Sb", "4c", 0.1176, 0.25, 0.1238], ["S", "4c", 0.346, 0.25, 0.4548], ["I", "4c", 0.0088, 0.25, 0.6731]], "relaxed_in": "r²SCAN+rVV10", "starting_structure": "a measured one from the Crystallography Open Database"}, "values": {"band_gap_in_TASK_in_eV": 2.4, "excess_of_the_least_direct_gap_over_the_band_gap_in_TASK_in_eV": 0.09}, "notes_on_the_results": {"notes": ["Band gap in TASK, by VASP, on the structure that r²SCAN+rVV10 gave: 2.40 eV, indirect, from a point near k = (0.46, 0.15, 0) to the zone-boundary point k = (0.5, 0, 0.5). The least direct gap is 2.49 eV, at a point near k = (0.22, 0, 0.33). Here k is in the reciprocal axes of the conventional cell.", "Band gap in r²SCAN+rVV10 itself, by our DFT code in the ground state: 1.88 eV, indirect, from a point near k = (0, 0.2, 0) to a point near k = (0.33, 0, 0.44)."]}, "run_times": {"this_calculation": ["VASP, TASK ground state and band-edge search (12 atoms, 36 k-points): 7.3 min on 16 vCPUs (Intel Xeon)."]}}